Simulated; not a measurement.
{"formula": "Ti3CrIr2", "space_group": "P4/mmm", "property": "Bader charges", "method": {"name": "r²SCAN, with Bader's analysis of the density", "program": "our DFT code", "known_error": "In our tests on over 100 crystals, our DFT code's and VASP's mean charges of an element differed by 0.01 e in the median, and by about 0.3 e at most, in perchlorates, where our DFT code's match a calculation with all the electrons."}, "notes": ["Sites are numbered by element in the order of the structure's list, and are given only where an element's atoms differ by 0.05 e or more.", "A Bader charge is not an oxidation state: in a salt it's usually smaller, and in an alloy it also counts how the atoms share the space.", "Our own script averages the atoms' charges, and gives any maximum of the density on a bond between two like atoms of a non-metal or metalloid to those atoms.", "Electrons between the atoms, as in an electride, count as an atom's unless the density has a maximum there.", "The values leave out spin–orbit coupling.", "The remaining notes are on the crystal's structure and ground state.", "r²SCAN puts the magnetic metals Cr, Fe and Co too low in energy beside many of their compounds, so one that has been made can seem unstable, most of all where that element is among its competing phases.", "r²SCAN can give a metal moments that are too large, or that the real one lacks, and can choose the wrong order."], "values": {"mean_charges_e": {"Ti": 1.35, "Cr": -0.78, "Ir": -1.64}, "charges_of_unlike_sites_e": {"Ti1": 1.58, "Ti2": 1.24}, "mean_basin_volumes_Å3": {"Ti": 9.5, "Cr": 15.8, "Ir": 21.3}}, "structure": {"cell": {"a": 3.063, "c": 9.252}, "sites": [["Ti", "1a", 0, 0, 0], ["Ti", "2g", 0, 0, 0.3444], ["Cr", "1d", 0.5, 0.5, 0.5], ["Ir", "2h", 0.5, 0.5, 0.1661]], "relaxed_in": "r²SCAN", "starting_structure": "a guess, made by putting other elements into a known structure and scaling its cell"}, "ground_state": {"method": "r²SCAN", "program": "our DFT code", "energy_above_hull_meV_per_atom": 60, "magnetic_order": "ferromagnetic"}, "notes_on_the_results": {"notes": ["The remaining notes are on the crystal's structure and ground state.", "The crystal lies 60 meV per atom above another structure of this formula, one built by analogy with a form of Ti₃CrCo₂, in space group Cmmm."]}, "run_times": {"this_property": ["Our DFT code, r²SCAN single point with Bader charges (6 atoms, 1,024 k-points, spin-polarised): 98 s on 4 vCPUs (Intel Xeon)."]}}